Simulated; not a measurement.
{"formula": "HgTe", "space_group": "P3_221", "property": "point defect", "of": {"defect": "Ag on Hg's site"}, "method": {"name": "r²SCAN+rVV10 supercell at one k-point, searched from several starting structures in PBEsol, corrected for its size, and set against HSE06's band edges", "program": "VASP 6.6.1, with our DFT code for the band edges and the permittivity, and pydefect 0.10.1 for the correction", "known_error": "Twenty-four acceptors' levels were 0.26 eV from measured ones on average, and mostly too deep; formation energies were 0.5 eV off for Schottky and Frenkel pairs, nearly all in halides, and a like calculation of neutral oxygen vacancies was 0.8 eV off."}, "notes": ["Charges from +1 to −3 were calculated, in a supercell of 54 atoms whose images lie 13.0 Å apart. There, at one mean-value k-point, away from Γ, VASP relaxed 13 defect structures with PBEsol, and then, with r²SCAN+rVV10, the best at each charge that the defect held. A relaxation stops, often at its first step in the second functional, once it is predicted to gain under 4 meV more in the first or 8 meV in the second, and that gain is counted. One that runs out of steps may have up to 50 meV left. The size correction (after Kumagai and Oba) uses a static permittivity of 28 to 42 by axis.", "Where Ag has a partly filled d or f shell, its levels are less sure, since r²SCAN misplaces such a shell.", "Only the nearest neighbours are listed, so longer bonds may be left out.", "The remaining notes are on the crystal's structure and ground state.", "Without spin–orbit coupling, a narrow gap in r²SCAN+rVV10 of a compound of Sb, Te, Hg or Tl can be too wide as well as too narrow."], "structure": {"cell": {"a": 4.558, "c": 10.284}, "sites": [["Hg", "3a", 0.3374, 0, "2/3"], ["Te", "3b", 0.4695, 0, "1/6"]], "relaxed_in": "r²SCAN+rVV10", "starting_structure": "a calculated one from the Materials Project"}, "values": {"host_band_gap_eV": 0.95, "stable_charges": [0, -1], "transition_levels": [{"charges": "0/-1", "above_valence_band_eV": 0.01, "below_conduction_band_eV": 0.95, "kind": "shallow acceptor"}], "formation_energy_with_fermi_level_at_valence_band_top_eV": {"0": 0.51, "-1": 0.52}, "formation_energy_with_fermi_level_in_mid_gap_eV": 0.04, "growth_for_these_energies": {"favours_the_defect": "most", "chemical_potentials_from_elements_at_0_K_eV": {"Ag": -0.12, "Hg": -0.3}, "in_equilibrium_with": ["elemental Te", "solid Ag₂Te from the Materials Project"]}}, "ground_state": {"method": "r²SCAN+rVV10", "program": "our DFT code", "energy_above_hull_meV_per_atom": 9, "magnetic_order": "none"}, "notes_on_the_results": {"notes": ["Aligned by the mean electrostatic potential, HSE06's valence-band top lies 0.18 eV below r²SCAN+rVV10's, and its conduction-band bottom 0.11 eV above r²SCAN+rVV10's, whose gap is 0.66 eV with the supercell's settings. These values leave out spin–orbit coupling, which narrows the ground state's gap by 0.04 eV. Unless it is said below, a deep level stays put while those edges move, so its depth changes by that edge's shift.", "The level (0/−1) is shallow: no deeper state of its hole was found by a search that began in PBEsol, and a hydrogen-like model with a calculated band mass of 0.64 free-electron masses binds it by under 0.01 eV.", "At a charge of −1, it has 4 Te at 2.70 to 3.00 Å, where Hg had 4 Te at 2.73 to 3.19 Å.", "With the Fermi level less than 0.43 eV below the conduction-band bottom its energy is below zero, so it would form until it had pushed the Fermi level back.", "The remaining notes are on the crystal's structure and ground state.", "The crystal lies 9 meV per atom above another structure of this formula, a measured one (COD 1537778) in space group F-43m."]}, "run_times": {"this_property": ["Our DFT code, r²SCAN single point, 2 runs (6 atoms): 9 s (75 k-points) and 18 s (243 k-points) on 4 vCPUs (Intel Xeon Platinum 8488C).", "Our DFT code, r²SCAN single point with band energies, 3 runs (6 atoms, 144 k-points): from 12 s (bands at 18 k-points) to 29 s (bands at 113 k-points) on 4 vCPUs, summing to 59 s.", "Our DFT code, HSE06 single point with band energies (6 atoms, 108 k-points, bands at 4 k-points): 56 s on 16 vCPUs (AMD EPYC).", "Our DFT code, r²SCAN DFPT Γ-point phonons, permittivity and Born charges with their ground state (6 atoms, 144 k-points, 576-point k-mesh for the density and further k-points of its own for the field's response): 76 s on 16 vCPUs (AMD EPYC).", "pydefect, finite-size charge corrections, 12 runs: 1 to 3 s each on 4 vCPUs (AMD EPYC), summing to 27 s.", "Its runs, timed or not, include those on the perfect crystal, and any on an element, but not those behind its hull of competing phases."]}}